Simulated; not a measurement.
{"formula": "Pd3Bi2S2", "space_group": "I2_13", "property": "relaxed structure and formation energy", "method": {"name": "r²SCAN", "program": "dft", "known_error": "On compounds other than oxides and halides in our tests, it missed measured formation enthalpies by 0.06 eV per atom and volumes by 1.6% on average. Its competing phases and elements may have used one too. Put on one zero, their energies agreed within 0.13 meV per atom in nine of ten, but about one magnetic run in fifty ended in another state."}, "notes": ["A learned potential took the relaxation's first steps, and DFT finished it. No distortion of lower symmetry was looked for, except any that an order of spins or orbitals brings, so the crystal may be unstable against one.", "The hull is built from a list of measured and predicted phases of these elements, in the same method. Most of those were relaxed by a learned potential and then loosely by DFT, which in a few left the potential's cell as it was.", "In our tests the cohesive energies of 22 transition metals missed by 0.4 eV per atom on average, and a compound carries its elements' errors in proportion.", "Without spin–orbit coupling, which lowers free atoms of Tl, Pb, Bi and Po, the cohesive energy is too high.", "The states at the Fermi level are averaged over about 0.1 eV."], "values": {"formation_energy_eV_per_atom": -0.39, "energy_above_hull_meV_per_atom": 0, "cohesive_energy_eV_per_atom": 3.64, "band_gap_eV": 0.0, "states_at_fermi_level_per_eV_per_atom": 0.22, "unenhanced_sommerfeld_coefficient_mJ_per_K2_per_mol_of_atoms": 0.51, "density_g_per_cm3": 9.02, "volume_Å3_per_atom": 21.09, "magnetic_order": "none", "formation_energy_with_spin_orbit_eV_per_atom": -0.361, "band_gap_with_spin_orbit_eV": 0.0, "states_at_fermi_level_with_spin_orbit_per_eV_per_atom": 0.24, "dimensions_of_bonding": 3, "is_polar": false, "nearest_neighbours_Å": {"Pd–S": 2.34, "Pd–Bi": 2.79}, "neighbours": {"Pd": "2 S at 2.34 Å (178° apart) and 4 Bi (2 at 2.79 and 2 at 3.10 Å)", "Bi": "6 Pd (3 at 2.79 and 3 at 3.10 Å) and 1 S at 3.31 Å [3 more S at 3.55 Å]", "S": "3 Pd at 2.34 Å and 1 Bi at 3.31 Å"}, "shortest_distances_of_other_pairs_Å": {"Pd–Pd": 3.17}, "lowest_mixture_of_other_formulas": [{"formula": "BiPdS", "space_group": "P2_13", "share_of_atoms": 0.429, "formation_energy_eV_per_atom": -0.395, "structure_is_by_analogy": true}, {"formula": "PdBi", "space_group": "P6_3/mmc", "share_of_atoms": 0.286, "formation_energy_eV_per_atom": -0.298, "structure_is_from": "the Materials Project"}, {"formula": "PdS", "space_group": "P4_2/m", "share_of_atoms": 0.286, "formation_energy_eV_per_atom": -0.467, "structure_is_from": "the Materials Project"}], "energy_above_that_mixture_meV_per_atom": -2}, "structure": {"cell": {"a": 8.389}, "sites": [["Pd", "12b", 0.2814, 0, 0.25], ["Bi", "8a", 0.005, 0.005, 0.005], ["S", "8a", 0.2774, 0.2774, 0.2774]], "relaxed_in": "r²SCAN", "before_relaxation": {"source": "a calculated one from the Materials Project", "space_group": "I2_13", "cell": {"a": 8.389}, "sites": [["Pd", "12b", 0.2809, 0, 0.25], ["Bi", "8a", 0.0044, 0.0044, 0.0044], ["S", "8a", 0.2772, 0.2772, 0.2772]]}}, "notes_on_the_results": {"notes": ["The values with spin–orbit coupling rest on a further run, with no atom moved. All the others leave it out. In our tests on four compounds of Pb, formation energies lay 0.12 eV per atom below measured enthalpies on average without the coupling, and 0.03 below with it. The coupling's change in the states at the Fermi level is only rough, above all near a band's edge, since its tetrahedra aren't corrected for the bands' curvature.", "The formation energy is relative to fcc Pd (ferromagnetic in r²SCAN, unlike the real metal; the moments lower it by about 10 meV per atom), rhombohedral Bi and orthorhombic S₈.", "Another structure of this formula, one from the Materials Project in space group C2/m, lies 11 meV per atom above the crystal.", "The relaxed crystal is itself among the listed phases, one from the Materials Project, and the Materials Project or the COD lists a sample in its space group.", "No lower state came from starting with parallel spins.", "Its electrons could fill whole bands, but these overlap the next by at least 1.87 eV."]}, "run_times": {"relaxation_and_ground_state": ["r²SCAN single point, 5 runs (14 atoms): from 9 s (5×5×5 k-mesh, light settings) to 17 s (7×7×7 k-mesh) on 4 vCPUs, summing to 71 s.", "r²SCAN relaxation (14 atoms, 5×5×5 k-mesh, 6 steps): 8 s on 16 vCPUs (AMD EPYC).", "r²SCAN single point with band energies (14 atoms, 6×6×6 k-mesh, bands at 59 k-points): 15 s on 16 vCPUs (AMD EPYC).", "r²SCAN single point with density of states (14 atoms, 4×4×4 k-mesh, 8×8×8 k-mesh for the density of states): 18 s on 4 vCPUs (AMD EPYC).", "r²SCAN+SOC single point with density of states (14 atoms, 4×4×4 k-mesh, 8×8×8 k-mesh for the density of states): 36 s on 16 vCPUs (AMD EPYC).", "Together these used 22 vCPU-minutes."]}}